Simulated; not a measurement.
{"series": "The ions of ZnMe₂₋ₙ(Me-amd)ₙ, in the gas", "what_changes": "the number of Me ligands that Me-amd replaces, n", "about": "These values are gathered from the members' own records, and the series may have further members that aren't given here. A pair of members is compared in the methods that have both. The methods disagree on it if two put it in opposite orders, each by more than any stated margin, and it's otherwise too close to tell if one is within that margin. Signs are counted likewise. A percentage is null where the mean size is within the margin. Agreement between methods doesn't show that they're right.", "quantities": [{"quantity": "the vertical ionisation energy, in eV", "methods_and_checks": ["Single points in PySCF, in a triple-zeta basis with diffuse functions (quadruple zeta for CCSD(T)), on ωB97X-D3(BJ) structures, with a shared spin–orbit shift and, unless the value is vertical, zero-point energy. A member may never have been made. The check that follows covers only the members that are marked as within it. On 58 measured vertical ionisation energies of main-group molecules (all closed-shell, and mostly halides, hydrides and organics), ωB97M-V is off by a mean of 0.14 eV (1.3%), which passes the limit of 3% that was set beforehand, as do its trends."], "members": [{"member": "ZnMe2", "note": "It's within the check.", "ωB97M-V": 9.5, "PBE0-D3(BJ)": 9.26, "r²SCAN-D4": 9.19, "B2GP-PLYP-D3(BJ)": 9.39, "CCSD(T)": 9.48}, {"member": "ZnMe(Me-amd)", "ωB97M-V": 7.52, "PBE0-D3(BJ)": 7.39, "r²SCAN-D4": 7.32, "B2GP-PLYP-D3(BJ)": 7.59}, {"member": "Zn(Me-amd)2", "ωB97M-V": 7.16, "PBE0-D3(BJ)": 6.82, "r²SCAN-D4": 6.56, "B2GP-PLYP-D3(BJ)": 7.24}], "agreement": {"margin": 0.05, "all methods": {"on_each_member's_sign": {"agree": 3, "disagree": 0}, "on_each_pair's_order": {"agree": 3, "disagree": 0}}, "PBE0-D3(BJ) against ωB97M-V": {"on_each_member's_sign": {"agree": 3, "disagree": 0}, "on_each_pair's_order": {"agree": 3, "disagree": 0}, "mean_difference": -0.237, "mean_absolute_difference_as_percent_of_the_mean_size": 2.9, "mean_absolute_difference_in_changes_between_members_as_percent_of_their_mean_size": 9.0}, "r²SCAN-D4 against ωB97M-V": {"on_each_member's_sign": {"agree": 3, "disagree": 0}, "on_each_pair's_order": {"agree": 3, "disagree": 0}, "mean_difference": -0.37, "mean_absolute_difference_as_percent_of_the_mean_size": 4.6, "mean_absolute_difference_in_changes_between_members_as_percent_of_their_mean_size": 17.1}, "B2GP-PLYP-D3(BJ) against ωB97M-V": {"on_each_member's_sign": {"agree": 3, "disagree": 0}, "on_each_pair's_order": {"agree": 3, "disagree": 0}, "mean_difference": 0.0133, "mean_absolute_difference_as_percent_of_the_mean_size": 1.1, "mean_absolute_difference_in_changes_between_members_as_percent_of_their_mean_size": 8.1}}}, {"quantity": "the adiabatic ionisation energy, in eV", "methods_and_checks": ["Single points in PySCF, in a triple-zeta basis with diffuse functions (quadruple zeta for CCSD(T)), on ωB97X-D3(BJ) structures, with a shared spin–orbit shift and, unless the value is vertical, zero-point energy. A member may never have been made. Each ion has the lowest form that any start reached. Other isomers weren't searched for, and may lie lower. The check that follows covers only the members that are marked as within it. On 34 measured adiabatic ionisation energies of main-group molecules (mostly small hydrides, halides and alkyls, and none of Ga, In, Sn or Zn), ωB97M-V is off by a mean of 0.16 eV (1.6%), which passes the limit of 3% that was set beforehand, as do its trends."], "members": [{"member": "ZnMe2", "ωB97M-V": 9.04, "PBE0-D3(BJ)": 8.81, "r²SCAN-D4": 8.74, "B2GP-PLYP-D3(BJ)": 8.92, "CCSD(T)": 9.0}, {"member": "ZnMe(Me-amd)", "ωB97M-V": 7.32, "PBE0-D3(BJ)": 7.19, "r²SCAN-D4": 7.14, "B2GP-PLYP-D3(BJ)": 7.39}, {"member": "Zn(Me-amd)2", "ωB97M-V": 6.94, "PBE0-D3(BJ)": 6.79, "r²SCAN-D4": 6.59, "B2GP-PLYP-D3(BJ)": 7.01}], "agreement": {"margin": 0.05, "all methods": {"on_each_member's_sign": {"agree": 3, "disagree": 0}, "on_each_pair's_order": {"agree": 3, "disagree": 0}}, "PBE0-D3(BJ) against ωB97M-V": {"on_each_member's_sign": {"agree": 3, "disagree": 0}, "on_each_pair's_order": {"agree": 3, "disagree": 0}, "mean_difference": -0.17, "mean_absolute_difference_as_percent_of_the_mean_size": 2.2, "mean_absolute_difference_in_changes_between_members_as_percent_of_their_mean_size": 4.8}, "r²SCAN-D4 against ωB97M-V": {"on_each_member's_sign": {"agree": 3, "disagree": 0}, "on_each_pair's_order": {"agree": 3, "disagree": 0}, "mean_difference": -0.277, "mean_absolute_difference_as_percent_of_the_mean_size": 3.6, "mean_absolute_difference_in_changes_between_members_as_percent_of_their_mean_size": 8.1}, "B2GP-PLYP-D3(BJ) against ωB97M-V": {"on_each_member's_sign": {"agree": 3, "disagree": 0}, "on_each_pair's_order": {"agree": 3, "disagree": 0}, "mean_difference": 0.00667, "mean_absolute_difference_as_percent_of_the_mean_size": 1.1, "mean_absolute_difference_in_changes_between_members_as_percent_of_their_mean_size": 9.0}}}, {"quantity": "the peak of the total cross section for ionisation by electrons, in Å²", "methods_and_checks": ["The binary-encounter-Bethe (BEB) model, on PySCF's Hartree–Fock orbitals with its threshold moved to DFT's ionisation energy, or on G₀W₀'s levels from ωB97X-D3(BJ). Both have core potentials beyond Ne. On 13 measured peak cross sections of main-group molecules (etchants, CO2 and halides of Si, Ga, Ge and Sn), BEB on Hartree–Fock's levels is off by a mean of 1.54 Å² (20.6%), and it misses the limits that were set beforehand (20% in values, 50% in their differences, and 85% of those with the right sign). On those 13, BEB on G₀W₀'s levels is off by 22.7%, and misses the limits too. On 7 more (alcohols, oxides of nitrogen and C2H2), which are too few to judge, the two are off by 12.5% and 20.6%, or 16.1% and 19.5% with a rough value for SiMe4."], "members": [{"member": "ZnMe2", "BEB on Hartree–Fock's levels": 9.07, "BEB on G₀W₀'s levels": 9.72}, {"member": "ZnMe(Me-amd)", "BEB on Hartree–Fock's levels": 19.8, "BEB on G₀W₀'s levels": 21.5}, {"member": "Zn(Me-amd)2", "BEB on Hartree–Fock's levels": 31.3, "BEB on G₀W₀'s levels": 34.5}], "agreement": {"BEB on G₀W₀'s levels against BEB on Hartree–Fock's levels": {"on_each_member's_sign": {"agree": 3, "disagree": 0}, "on_each_pair's_order": {"agree": 3, "disagree": 0}, "mean_difference": 1.85, "mean_absolute_difference_as_percent_of_the_mean_size": 9.2, "mean_absolute_difference_in_changes_between_members_as_percent_of_their_mean_size": 11.5}}}, {"quantity": "the mean static electronic polarisability, in Å³", "methods_and_checks": ["ωB97M-V without its VV10 term, in PySCF, with all electrons in x2c-TZVPPall and diffuse functions. The polarisability is the electronic part alone, from the dipole in small static fields. The check that follows covers only the members that are marked as within it. On 16 measured polarisabilities (of hydrides, halides, three metallocenes and OsO4), ωB97M-V is off by a mean of 0.31 Å³ (3.6%), which passes the limit of 6% that was set beforehand, as do its trends."], "members": [{"member": "ZnMe2", "ωB97M-V": 7.84}, {"member": "ZnMe(Me-amd)", "ωB97M-V": 15.7}, {"member": "Zn(Me-amd)2", "ωB97M-V": 23.5}]}]}